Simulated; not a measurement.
{"material": "amorphous Al₆₂Si₂₉Hf₉ oxide", "family": "amorphous high-κ oxides", "design": {"base": "Al", "second": "Hf", "second_percent": 9, "third": "Si", "third_percent": 29, "fourth": null, "fourth_percent": 0, "nitrogen": 0}, "nominal_atomic_percent": {"Al": 23.05, "Hf": 3.35, "O": 62.83, "Si": 10.78}, "method": "One cell of this glass, which learned potentials quenched from the melt and DFT then relaxed. One cell's values scatter about the glass's. Springs kept the hot anions from pairing. So fast a quench leaves more disorder than a real glass has, and the composition may really crystallise or unmix. VASP then calculated the cells in r²SCAN+rVV10 at one k-point, without spin. A cell counts as relaxed if no force is over 0.15 eV/Å. A learned potential proposes how the ions follow a strain or a field, and directions in which it slides are pinned. That can leave one cell's modulus a fifth too high. The moduli are Voigt's averages, an upper bound. Neighbours are counted within 1.32 times the cation's usual distance to its three nearest anions, and their means are over the cations. The mean bond length averages each kind of bond's median. The formation energy is from the elements' crystals and molecules, whose runs had their own cutoff and k-meshes, with no correction. The electrons' responses are plain r²SCAN's. The spectrum is of independent electrons on a finer mesh, with the empty bands raised by HSE06's shift. Tauc's line is fitted where α is 30,000 to 200,000 per cm, and no gap is given where it ends well below the cells' lowest transitions. The index is at 633 nm, from ε∞ in a finite field, with that spectrum's dispersion.", "check_against_measurements": {"summary": "Against measurements on dense films and bulk glasses of oxides and oxynitrides, this method's mean error, and its root-mean-square error in a change, were: density 1% low and 5% (45 cases); Young's modulus 18% low and 21% (29 cases); index 1% high and 3% (34 cases); dielectric constant κ 3% low and 37% (76 cases); Tauc gap 13% low and 23% (31 cases, and 1 with no value). Over amorphous materials of all sorts, they were 1% high and 2% for 50 bond lengths, and 1% high and 13% for 53 coordination numbers. No formation energy or thermal conductivity was compared.", "properties": {"density": {"bar": "met", "least_change_taken_as_resolved": "12%"}, "Young's modulus": {"bar": "missed, with an error in a change of 21% (23% among films), against a bar of 11% and 64% for predicting no change", "least_change_taken_as_resolved": "26%"}, "refractive index": {"bar": "missed, with an error in a change of 4.1% among films, against a bar of 3.5% and 19% for predicting no change", "least_change_taken_as_resolved": "7%"}, "dielectric constant κ": {"bar": "missed, with an error in a change of 37% (45% among films), against a bar of 15% and 90% for predicting no change", "least_change_taken_as_resolved": "57%"}, "Tauc gap": {"bar": "missed, with an error in a change of 23%, against a bar of 9% and 39% for predicting no change", "least_change_taken_as_resolved": "26%"}, "mean bond length": {"bar": "missed, with an error in a change of 2.7% among films, against a bar of 2% and 22% for predicting no change", "least_change_taken_as_resolved": "4%"}, "mean coordination number": {"bar": "missed, with an error in a change of 13% (15% among films), against a bar of 10% and 69% for predicting no change", "least_change_taken_as_resolved": "17%"}}}, "atoms_in_the_cell": {"Al": 22, "Hf": 4, "O": 61, "Si": 10}, "density_g_per_cm3": 3.871, "youngs_modulus_gpa": 121.352, "mean_coordination": 4.722, "mean_bond_length_angstrom": 1.833, "formation_energy_ev_per_atom": -3.188, "bulk_modulus_gpa": 89.189, "shear_modulus_gpa": 47.655, "failures": [], "structure_from_the_learned_potential": {"cubic_cell_side_angstrom": 10.339, "positions_angstrom": {"Al": [[2.092, 1.131, 1.23], [0.229, 0.44, 3.696], [5.54, 3.861, 4.647], [1.486, 6.708, 7.543], [8.076, 4.571, 6.262], [8.677, 7.034, 2.069], [2.573, 6.876, 10.176], [4.848, 0.179, 7.442], [9.073, 8.273, 4.775], [5.023, 9.272, 4.288], [8.183, 4.232, 0.779], [3.626, 4.685, 8.01], [3.193, 5.469, 2.519], [7.449, 9.808, 2.783], [3.4, 6.381, 5.332], [0.395, 5.726, 4.715], [5.902, 5.211, 1.827], [9.512, 3.097, 8.949], [1.798, 4.125, 0.036], [2.44, 9.491, 8.957], [4.34, 8.242, 2.005], [6.022, 5.74, 7.355]], "Hf": [[2.166, 3.469, 5.173], [2.044, 1.964, 8.203], [5.102, 2.816, 9.8], [1.498, 8.295, 2.908]], "O": [[0.055, 7.232, 2.032], [4.211, 9.244, 8.589], [4.265, 5.85, 6.814], [8.399, 10.158, 9.827], [6.525, 0.205, 7.152], [2.479, 7.861, 6.281], [1.161, 4.46, 3.547], [2.985, 3.369, 6.991], [2.061, 10.248, 7.36], [5.762, 9.137, 2.572], [10.134, 1.387, 8.239], [0.894, 2.186, 6.188], [6.06, 7.424, 7.893], [3.86, 4.642, 4.589], [7.559, 5.869, 1.389], [6.706, 10.04, 4.589], [9.177, 9.672, 3.653], [6.387, 3.841, 0.773], [7.723, 5.365, 7.926], [1.306, 2.849, 1.389], [8.566, 2.512, 10.304], [0.226, 7.452, 4.605], [4.131, 4.008, 2.054], [3.478, 9.027, 3.405], [0.01, 2.134, 3.628], [10.12, 6.401, 7.69], [1.706, 7.934, 8.975], [8.742, 1.024, 5.818], [1.359, 9.864, 4.805], [7.063, 6.167, 5.864], [5.295, 4.387, 8.563], [4.155, 1.528, 8.268], [4.071, 9.963, 5.808], [9.355, 4.084, 2.059], [0.86, 3.378, 9.115], [2.046, 0.592, 9.885], [2.868, 2.241, 3.785], [2.169, 5.536, 1.008], [5.441, 2.431, 3.645], [8.556, 7.459, 9.531], [7.861, 7.34, 3.737], [9.32, 4.867, 5.1], [5.179, 7.451, 4.678], [6.284, 5.18, 3.616], [8.399, 8.837, 6.235], [1.168, 0.006, 2.236], [6.204, 8.66, 10.16], [2.277, 5.583, 8.759], [3.838, 1.512, 1.471], [9.232, 4.849, 9.749], [4.666, 6.476, 2.026], [8.111, 8.596, 1.491], [8.965, 3.256, 7.231], [6.468, 3.805, 6.075], [7.661, 0.909, 1.83], [1.716, 5.508, 5.935], [2.55, 6.649, 3.682], [6.311, 1.299, 9.868], [2.734, 8.187, 1.143], [3.159, 3.304, 9.657], [4.283, 6.921, 9.797]], "Si": [[0.279, 3.352, 2.638], [7.824, 8.708, 10.232], [9.724, 1.871, 6.754], [7.571, 10.197, 6.011], [4.112, 2.486, 2.749], [2.45, 9.48, 5.951], [5.204, 7.985, 9.07], [8.925, 6.117, 8.704], [6.554, 6.591, 4.44], [7.73, 1.111, 0.249]]}}, "structure_relaxed_by_dft": {"cubic_cell_side_angstrom": 10.323, "positions_angstrom": {"Al": [[2.081, 1.141, 1.223], [0.227, 0.453, 3.699], [5.53, 3.856, 4.644], [1.498, 6.687, 7.531], [8.081, 4.576, 6.241], [8.656, 7.018, 2.058], [2.577, 6.861, 10.171], [4.835, 0.178, 7.441], [9.052, 8.265, 4.77], [5.009, 9.263, 4.285], [8.162, 4.23, 0.777], [3.627, 4.643, 8.011], [3.17, 5.436, 2.547], [7.435, 9.79, 2.782], [3.409, 6.37, 5.323], [0.416, 5.735, 4.688], [5.869, 5.196, 1.82], [9.49, 3.086, 8.929], [1.785, 4.147, 10.32], [2.43, 9.471, 8.957], [4.324, 8.222, 2.013], [6.011, 5.698, 7.346]], "Hf": [[2.142, 3.46, 5.16], [2.035, 1.955, 8.181], [5.076, 2.791, 9.818], [1.487, 8.292, 2.909]], "O": [[0.051, 7.205, 2.032], [4.2, 9.223, 8.577], [4.257, 5.81, 6.804], [8.414, 10.158, 9.82], [6.51, 0.22, 7.148], [2.483, 7.841, 6.274], [1.186, 4.475, 3.507], [2.983, 3.356, 6.958], [2.055, 10.227, 7.356], [5.746, 9.12, 2.57], [10.099, 1.372, 8.226], [0.894, 2.171, 6.178], [6.044, 7.394, 7.867], [3.849, 4.645, 4.549], [7.528, 5.864, 1.379], [6.691, 10.019, 4.583], [9.164, 9.663, 3.652], [6.377, 3.818, 0.783], [7.719, 5.35, 7.914], [1.303, 2.853, 1.365], [8.538, 2.519, 10.283], [0.225, 7.457, 4.6], [4.138, 3.997, 2.041], [3.46, 9.02, 3.411], [0.039, 2.153, 3.635], [10.114, 6.39, 7.668], [1.709, 7.91, 8.962], [8.717, 1.032, 5.795], [1.349, 9.856, 4.807], [7.071, 6.165, 5.854], [5.295, 4.368, 8.572], [4.139, 1.526, 8.26], [4.064, 9.946, 5.804], [9.329, 4.08, 2.06], [0.852, 3.374, 9.072], [2.038, 0.593, 9.871], [2.864, 2.233, 3.771], [2.174, 5.523, 1.011], [5.438, 2.42, 3.649], [8.563, 7.45, 9.519], [7.84, 7.344, 3.725], [9.337, 4.855, 5.082], [5.158, 7.435, 4.681], [6.277, 5.167, 3.608], [8.382, 8.83, 6.233], [1.169, 0.018, 2.241], [6.216, 8.657, 10.122], [2.279, 5.559, 8.758], [3.838, 1.522, 1.444], [9.227, 4.846, 9.738], [4.638, 6.461, 2.043], [8.102, 8.587, 1.492], [8.953, 3.256, 7.209], [6.458, 3.821, 6.08], [7.651, 0.916, 1.842], [1.718, 5.494, 5.924], [2.53, 6.648, 3.687], [6.286, 1.273, 9.865], [2.726, 8.18, 1.143], [3.144, 3.306, 9.612], [4.29, 6.908, 9.798]], "Si": [[0.286, 3.361, 2.618], [7.834, 8.705, 10.212], [9.703, 1.864, 6.74], [7.551, 10.188, 6.006], [4.114, 2.476, 2.743], [2.445, 9.46, 5.947], [5.206, 7.968, 9.052], [8.921, 6.108, 8.687], [6.542, 6.58, 4.434], [7.714, 1.115, 0.258]]}}, "run_times": ["melt and quench on the learned potential PET-MAD-S 1.6 (with VASP's single points, to correct its pressure), 6 runs (97 to 102 atoms): 6,472 to 7,881 s each on 4 vCPUs (AMD EPYC).", "r²SCAN+rVV10 relaxation in VASP, 6 runs (97 to 102 atoms): 178 to 663 s each on 16 vCPUs (AMD EPYC, Intel Xeon).", "r²SCAN response to a field in VASP, 4 runs (100 to 102 atoms): 540 to 1,132 s each on 16 vCPUs (AMD EPYC, Intel Xeon).", "r²SCAN+rVV10 force constants in VASP, 4 runs (100 to 102 atoms): 411 to 706 s each on 16 vCPUs (AMD EPYC, Intel Xeon).", "r²SCAN+rVV10 elastic constants in VASP, 6 runs (97 to 102 atoms): 766 to 1,326 s each on 16 vCPUs (AMD EPYC, Intel Xeon).", "HSE06 levels in VASP, 4 runs (100 to 102 atoms): 146 to 168 s each on 16 vCPUs (AMD EPYC).", "r²SCAN optical spectrum in VASP, 4 runs (100 to 102 atoms): 428 to 563 s each on 16 vCPUs (AMD EPYC, Intel Xeon)."]}